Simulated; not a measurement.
{"material": "monolayer HfSe₂ on Pd(100)", "family": "contacts to monolayer semiconductors", "design": {"channel": "HfSe2", "contact": "Pd", "face": "(100)"}, "system": "monolayer HfSe₂ on Pd(100)", "channel": "HfSe₂", "contact": "Pd", "contact_structure": "fcc", "contact_face": "(100)", "method": "One unstrained sheet on a slab of the contact, relaxed in r²SCAN+rVV10 by our DFT code, with 0.1 eV of Gaussian smearing, from a structure that the learned potential PET-MAD had chosen and relaxed. The free sheet's HSE06 band edges, with spin–orbit shifts from r²SCAN in VASP, are placed by the electrostatic potential at the sheet's innermost atoms. The values are the cells' weighted mean.", "check_against_measurements": {"summary": "Against published spectra of 18 monolayers on clean conductors (such as those of Bruix et al.), hole barriers were 0.20 eV off (root mean square, and 0.64 at worst), and the change from one channel to another 0.13 eV off, while three monolayer transistors' electron barriers (Xing et al. and Liu et al.) were 0.16 to 0.63 eV under the calculated ones. The change from one contact to another is much less sure: in those spectra it was 0.23 eV off, no better than predicting no change (0.20), and in devices, mostly of thicker flakes that were calculated as one sheet, it was 0.34 eV off against 0.42, a gain that rests on one laboratory's series, with only 5 of 14 large calculated changes measured at half their size or more. One more measured contact gave no result, as its relaxation didn't settle. A later comparison, with one spectrum each of MoSSe, WSSe, PtTe₂, phosphorene, arsenene and PbI₂ (such as that of Sakano et al.), was worse: their hole barriers were 0.38 eV off (0.73 for phosphorene), and a change of channel 0.41 eV, against 0.73 for predicting none. Beyond those, only the dichalcogenides of Mo and W, PtSe₂, InSe and GaSe were compared. The other properties, the metallic compounds and most of the other contacts weren't.", "properties": {"electron barrier": {"bar": "missed, with an error of 0.23 eV in a change of contact in spectra, against 0.20 for predicting no change, though it met the bar in devices and, over all the spectra, for a change of channel", "least_change_taken_as_resolved": "0.45 eV"}, "hole barrier": {"bar": "missed, with an error of 0.23 eV in a change of contact in spectra, against 0.20 for predicting no change, though it met the bar in devices and, over all the spectra, for a change of channel", "least_change_taken_as_resolved": "0.45 eV"}}, "failed": {"a barrier's change between two contacts, against spectra": "an error in a change of 0.23 eV, against a bar of 0.40 and 0.20 for predicting no change, though it beat that against devices"}}, "limits": "This is an ideal, clean and static contact to an undoped sheet, unlike a metal that is evaporated straight onto one. The free sheet's edges are moved rigidly, which leaves out the contact's screening of the gap and the mixing of their states. Barriers read from transistors can be far lower. Only pure Fe, Co and Ni have spin, and no charge density wave is looked for, though a contact's free top layer can relax into one. The sheet can shift one thin slab's work function by up to about 0.3 eV.", "caution": "Some of these results are doubtful; see the notes after them.", "definitions": "The electron barrier is the sheet's conduction edge less the Fermi level, and the hole barrier the Fermi level less its valence edge. The spacing is between the two facing planes of atoms. The work of separation parts the two without letting either relax.", "free_sheet": {"structure": "1T", "lattice_A": [3.754, 3.754], "ionisation_energy_eV": 5.908, "electron_affinity_eV": 4.772}, "values": {"electron_barrier_eV": 0.373, "hole_barrier_eV": 0.763, "work_function_of_slab_underside_eV": 5.192, "vacuum_level_change_on_adding_sheet_eV": -0.17, "rigid_work_of_separation_J_per_m2": 1.318, "spacing_between_outer_planes_A": 2.208}, "cells": [{"contact_thickness": "5 planes", "contact_strains": [0.0032, -0.0347], "area_A2": 36.62, "weight": 0.5, "values": {"electron_barrier_eV": 0.372, "hole_barrier_eV": 0.765, "work_function_of_slab_underside_eV": 5.188, "vacuum_level_change_on_adding_sheet_eV": -0.165, "rigid_work_of_separation_J_per_m2": 1.333, "spacing_between_outer_planes_A": 2.207}, "largest_force_eV_per_A": 0.018, "structure_from_learned_potential": {"cell_A": [[3.754, 0.0, 0.0], [-1.877, 9.754, 0.0], [0.0, 0.0, 27.397]], "symbols": ["Hf", "Se", "Se", "Hf", "Se", "Se", "Hf", "Se", "Se", "Pd", "Pd", "Pd", "Pd", "Pd", "Pd", "Pd", "Pd", "Pd", "Pd", "Pd", "Pd", "Pd", "Pd", "Pd", "Pd", "Pd", "Pd", "Pd", "Pd", "Pd", "Pd", "Pd", "Pd", "Pd"], "positions_A": [[1.064, 4.086, 18.847], [1.098, 6.291, 20.293], [2.924, 5.097, 17.211], [2.977, 7.324, 18.701], [2.972, 9.443, 20.353], [4.869, 8.479, 17.183], [1.092, 10.577, 18.861], [1.069, 12.757, 20.397], [2.967, 11.665, 17.309], [1.904, 1.955, 15.004], [-0.003, 0.008, 15.047], [1.864, 5.863, 15.024], [0.027, 3.902, 15.059], [-0.035, 7.791, 15.052], [0.0, 1.951, 13.009], [1.877, 0.0, 13.009], [0.0, 5.853, 13.009], [1.877, 3.902, 13.009], [1.877, 7.804, 13.009], [1.877, 1.951, 11.001], [0.0, 0.0, 11.001], [1.877, 5.853, 11.001], [0.0, 3.902, 11.001], [0.0, 7.804, 11.001], [0.0, 1.951, 8.989], [1.877, 0.0, 8.989], [0.0, 5.853, 8.989], [1.877, 3.902, 8.989], [1.877, 7.804, 8.989], [1.877, 1.951, 7.0], [0.0, 0.0, 7.0], [1.877, 5.853, 7.0], [0.0, 3.902, 7.0], [0.0, 7.804, 7.0]]}, "structure_after_dft": {"cell_A": [[3.754, 0.0, 0.0], [-1.877, 9.754, 0.0], [0.0, 0.0, 27.397]], "symbols": ["Hf", "Se", "Se", "Hf", "Se", "Se", "Hf", "Se", "Se", "Pd", "Pd", "Pd", "Pd", "Pd", "Pd", "Pd", "Pd", "Pd", "Pd", "Pd", "Pd", "Pd", "Pd", "Pd", "Pd", "Pd", "Pd", "Pd", "Pd", "Pd", "Pd", "Pd", "Pd", "Pd"], "positions_A": [[1.082, 4.085, 18.84], [1.106, 6.296, 20.273], [2.94, 5.094, 17.192], [2.978, 7.327, 18.675], [2.973, 9.431, 20.357], [4.878, 8.503, 17.171], [1.097, 10.585, 18.881], [1.086, 12.768, 20.398], [2.977, 11.656, 17.307], [1.886, 1.956, 14.989], [0.001, 0.007, 15.015], [1.869, 5.864, 15.003], [0.021, 3.905, 15.034], [-0.023, 7.781, 15.043], [0.0, 1.951, 12.995], [1.877, 0.0, 12.995], [0.0, 5.853, 12.995], [1.877, 3.902, 12.995], [1.877, 7.804, 12.995], [1.877, 1.951, 10.996], [0.0, 0.0, 10.996], [1.877, 5.853, 10.996], [0.0, 3.902, 10.996], [0.0, 7.804, 10.996], [0.0, 1.951, 9.004], [1.877, 0.0, 9.004], [0.0, 5.853, 9.004], [1.877, 3.902, 9.004], [1.877, 7.804, 9.004], [1.877, 1.951, 7.029], [0.0, 0.0, 7.029], [1.877, 5.853, 7.029], [0.0, 3.902, 7.029], [0.0, 7.804, 7.029]]}}, {"contact_thickness": "6 planes", "contact_strains": [0.0032, -0.0347], "area_A2": 36.62, "weight": 0.5, "values": {"electron_barrier_eV": 0.375, "hole_barrier_eV": 0.761, "work_function_of_slab_underside_eV": 5.196, "vacuum_level_change_on_adding_sheet_eV": -0.175, "rigid_work_of_separation_J_per_m2": 1.302, "spacing_between_outer_planes_A": 2.209}, "largest_force_eV_per_A": 0.017, "structure_from_learned_potential": {"cell_A": [[3.754, 0.0, 0.0], [-1.877, 9.754, 0.0], [0.0, 0.0, 29.401]], "symbols": ["Hf", "Se", "Se", "Hf", "Se", "Se", "Hf", "Se", "Se", "Pd", "Pd", "Pd", "Pd", "Pd", "Pd", "Pd", "Pd", "Pd", "Pd", "Pd", "Pd", "Pd", "Pd", "Pd", "Pd", "Pd", "Pd", "Pd", "Pd", "Pd", "Pd", "Pd", "Pd", "Pd", "Pd", "Pd", "Pd", "Pd", "Pd"], "positions_A": [[-0.78, 0.821, 20.874], [-0.806, 3.006, 22.401], [1.095, 1.905, 19.319], [1.065, 4.085, 20.848], [1.104, 6.288, 22.298], [2.925, 5.097, 19.213], [-0.772, 7.321, 20.705], [-0.777, 9.438, 22.362], [1.12, 8.481, 19.191], [1.902, 1.956, 17.011], [-0.003, 0.009, 17.048], [1.864, 5.862, 17.028], [0.025, 3.901, 17.064], [-0.034, 7.791, 17.06], [0.0, 1.951, 15.016], [1.877, 0.0, 15.016], [0.0, 5.853, 15.016], [1.877, 3.902, 15.016], [1.877, 7.804, 15.016], [1.877, 1.951, 13.006], [0.0, 0.0, 13.006], [1.877, 5.853, 13.006], [0.0, 3.902, 13.006], [0.0, 7.804, 13.006], [0.0, 1.951, 10.998], [1.877, 0.0, 10.998], [0.0, 5.853, 10.998], [1.877, 3.902, 10.998], [1.877, 7.804, 10.998], [1.877, 1.951, 8.989], [0.0, 0.0, 8.989], [1.877, 5.853, 8.989], [0.0, 3.902, 8.989], [0.0, 7.804, 8.989], [0.0, 1.951, 7.0], [1.877, 0.0, 7.0], [0.0, 5.853, 7.0], [1.877, 3.902, 7.0], [1.877, 7.804, 7.0]]}, "structure_after_dft": {"cell_A": [[3.754, 0.0, 0.0], [-1.877, 9.754, 0.0], [0.0, 0.0, 29.401]], "symbols": ["Hf", "Se", "Se", "Hf", "Se", "Se", "Hf", "Se", "Se", "Pd", "Pd", "Pd", "Pd", "Pd", "Pd", "Pd", "Pd", "Pd", "Pd", "Pd", "Pd", "Pd", "Pd", "Pd", "Pd", "Pd", "Pd", "Pd", "Pd", "Pd", "Pd", "Pd", "Pd", "Pd", "Pd", "Pd", "Pd", "Pd", "Pd"], "positions_A": [[-0.777, 0.829, 20.885], [-0.789, 3.013, 22.401], [1.102, 1.9, 19.312], [1.086, 4.081, 20.845], [1.108, 6.292, 22.28], [2.944, 5.096, 19.198], [-0.774, 7.324, 20.688], [-0.78, 9.433, 22.36], [1.125, 8.498, 19.177], [1.885, 1.957, 16.991], [-0.001, 0.007, 17.018], [1.872, 5.863, 17.007], [0.022, 3.906, 17.037], [-0.021, 7.783, 17.047], [0.0, 1.951, 14.996], [1.877, 0.0, 14.996], [0.0, 5.853, 14.996], [1.877, 3.902, 14.996], [1.877, 7.804, 14.996], [1.877, 1.951, 12.997], [0.0, 0.0, 12.997], [1.877, 5.853, 12.997], [0.0, 3.902, 12.997], [0.0, 7.804, 12.997], [0.0, 1.951, 10.999], [1.877, 0.0, 10.999], [0.0, 5.853, 10.999], [1.877, 3.902, 10.999], [1.877, 7.804, 10.999], [1.877, 1.951, 9.01], [0.0, 0.0, 9.01], [1.877, 5.853, 9.01], [0.0, 3.902, 9.01], [0.0, 7.804, 9.01], [0.0, 1.951, 7.033], [1.877, 0.0, 7.033], [0.0, 5.853, 7.033], [1.877, 3.902, 7.033], [1.877, 7.804, 7.033]]}}], "notes_on_the_results": {"notes": ["the sheet is chemically bound, by over 1 J/m², so mixed states may lie in its gap, and the barriers only say where the free sheet's edges would lie"]}, "run_times": ["starting structure from the learned potential PET-MAD, 2 runs (34 to 39 atoms): 26 to 38 s each on 16 vCPUs (AMD EPYC).", "r²SCAN+rVV10 relaxation in our DFT code, 2 runs (34 to 39 atoms): 93 to 103 s each on 16 vCPUs (AMD EPYC).", "r²SCAN+rVV10 single point in our DFT code, 2 runs (34 to 39 atoms): 170 to 245 s each on 16 vCPUs (Intel Xeon).", "r²SCAN+rVV10 single points on the whole and its two parts in our DFT code, 2 runs (34 to 39 atoms): 77 to 89 s each on 16 vCPUs (AMD EPYC)."]}